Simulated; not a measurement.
{"formula": "K3CoBr5", "space_group": "I4/mcm", "property": "effective masses", "method": {"name": "r²SCAN+U+rVV10 without spin–orbit coupling or phonons, as the bare bands' conductivity masses, averaged over each edge's carriers at 300 K", "program": "The DFT code and BoltzTraP2 26.3.1"}, "notes": ["A carrier's mass is the harmonic mean over directions.", "The distance to the next band is the least at one k-point, among the states within 0.1 eV of the edge.", "The moments are held in their order, which a real crystal may have lost at 300 K. Another order, even of nearly the same energy, can halve or double a heavy mass.", "Values are capped at 50 mₑ. A heavier mass is only rough, and the interpolation's noise can make it far too light.", "These masses can depend strongly on the U, and with the same U two codes differed by a quarter in one of our tests. Real carriers in such a crystal may hop as small polarons, which are left out.", "Coordinates of k are in the reciprocal axes of the conventional cell.", "The remaining notes are on the crystal's structure and ground state.", "In our tests on five chlorides and bromides, the gap in r²SCAN with a U was up to 1.5 eV too narrow.", "r²SCAN+U+rVV10 can choose the wrong magnetic order, or give one to a crystal that really has none."], "caution": "Some of these results are doubtful; see the notes after them.", "values": {"electron_mass_mₑ": "over 50", "electron_masses_by_direction_mₑ": {"in the ab plane": "over 50", "along c": "over 50"}, "electron_density_of_states_mass_mₑ": 18, "effective_density_of_conduction_states_at_300_K_per_cm3": 1.9e+21, "conduction_bottom_at": "zone-boundary point k = (0, 0, 1)", "distance_to_the_next_conduction_band_of_its_spin_eV": 0.02, "hole_mass_mₑ": 4.2, "hole_masses_by_direction_mₑ": {"in the ab plane": 3.0, "along c": 18}, "hole_density_of_states_mass_mₑ": 3.7, "effective_density_of_valence_states_at_300_K_per_cm3": 1.8e+20, "valence_top_at": "zone-boundary point k = (0, 0, 1)", "distance_to_the_next_valence_band_of_its_spin_eV": 0.05}, "structure": {"cell": {"a": 8.715, "c": 14.709}, "sites": [["K", "4a", 0, 0, 0.25], ["K", "8h", 0.1559, 0.6559, 0], ["Co", "4b", 0, 0.5, 0.25], ["Br", "4c", 0, 0, 0], ["Br", "16l", 0.1524, 0.6524, 0.3516]], "relaxed_in": "r²SCAN+U+rVV10 (U = 2.3 eV on Co)", "starting_structure": "a calculated one from the Alexandria database"}, "ground_state": {"method": "r²SCAN+U+rVV10", "program": "dft", "energy_above_hull_meV_per_atom": 5, "magnetic_order": "antiferromagnetic", "kind_of_order_is_decided_in_this_method": false}, "notes_on_the_results": {"notes": ["Electrons, whose edge lies at the zone-boundary point k = (0, 0, 1): 120 mₑ in the ab plane and 88 along c, with a harmonic mean of 110. Their density-of-states mass, with all bands and valleys, is 18.2 mₑ. At the edge's own wavevector, the next band of its spin lies 0.09 eV higher. Among the states within 0.1 eV of the edge, that vertical distance falls to about 0.02 eV.", "The remaining notes are on the crystal's structure and ground state.", "The magnetic order is undecided, since the lowest states are too close to rank with confidence.", "The gap depends on the order: in r²SCAN+U+rVV10 and on the same k-points, another state, with a net moment of 3.0 μB per formula unit, has a gap that is 0.10 eV narrower."], "on_the_method": {"known_error": "We have no test on magnets or on bands as narrow as its electrons' and holes', whose masses depend strongly on the functional and the U, and whose real carriers often hop as small polarons."}}, "run_times": {"this_property": ["r²SCAN+U+rVV10 single point with band energies, 5 runs (18 atoms, 75 k-points, spin-polarised): from 31 s (bands at 10 k-points) to 2.2 min (bands at 320 k-points) on 16 vCPUs, summing to 6.8 min.", "BoltzTraP2, band interpolation and Boltzmann transport (18 atoms, 18 bands, 102 irreducible k-points): 6 s on 4 vCPUs (AMD EPYC).", "Together these used 1.8 vCPU-hours."]}}